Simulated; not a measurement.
{"formula": "Nd(ClO4)3", "space_group": "P6_3/m", "property": "surface energy and band edges", "of": {"face": "(1 0 -1 1)", "termination": "O (out of 4 O), with O (out of ClO) at 0.22 Å, O (out of ClO) at 0.67 Å, Cl (out of ClO) at 1.12 Å, O at 1.37 Å, Cl (out of ClO) at 1.67 Å, 3 O (out of 4 O) at 1.96 Å and O at 2.11 Å beneath it as cut"}, "method": {"name": "r²SCAN on a slab, with HSE06 for the band edges that are marked so", "program": "our DFT code", "known_error": "In our tests on ten faces, ionisation energies were on average 0.4 eV off in HSE06 and 0.8 in r²SCAN, and up to 1.1 and 1.7 too low (MgO), and seven faces' affinities 0.3 and 0.4 eV off on average, and up to 0.9 and 1.2; the surface energy is untested."}, "notes": ["The band edges are the crystal's own, and leave out the face's states in the gap.", "The cut isn't flat, but goes round some atoms.", "The cut breaks 6.4 Nd–O (2.46 Å) bonds per nm², for the two new faces together.", "The band edges leave out the 4f levels of Nd, which may really lie in the gap and set the ionisation energy or the affinity.", "The slab is bare and stoichiometric. A learned potential (PET-OMat) chose its cut and starting positions, from which r²SCAN relaxed it, with its middle held. A reconstruction may have been missed.", "The remaining notes are on the crystal's structure and ground state.", "Nd is calculated as trivalent, with its 4f electrons held in the core, so their moment and levels are left out. Its PAW file is pslibrary's, regenerated with an added f projector that was set by agreement with VASP.", "The gap in r²SCAN is usually too narrow, but the 4f levels that are left out, above all Pr's and Tb's, can really lie inside a wide gap, and make the real one narrower still."], "caution": "Some of these results are doubtful; see the notes after them.", "values": {"surface_energy_J_per_m2": 0.2, "ionisation_energy_eV": 9.29, "electron_affinity_eV": 3.52, "ionisation_energy_hse06_eV": 10.22, "electron_affinity_hse06_eV": 3.21, "gap_at_face_eV": 5.23, "filled_surface_states_above_valence_top_eV": 0.54, "tensile_surface_stress_averaged_over_directions_N_per_m": 0.7, "outer_atoms_move_out_from_slab_middle_A": {"O": 0.04}}, "structure": {"cell": {"a": 9.337, "c": 5.843}, "sites": [["Nd", "2c", "1/3", "2/3", 0.25], ["Cl", "6h", 0.3858, 0.0935, 0.25], ["O", "6h", 0.0253, 0.469, 0.25], ["O", "6h", 0.2122, 0.0165, 0.25], ["O", "12i", 0.1992, 0.7447, 0.5495]], "relaxed_in": "r²SCAN", "starting_structure": "a measured one from the Crystallography Open Database", "slab": {"atoms": 160, "thickness_A": 23.7, "surface_cell": {"a": 9.34, "b": 11.01, "gamma": 64.9}}}, "ground_state": {"method": "r²SCAN", "program": "our DFT code", "energy_above_hull_meV_per_atom": 106, "magnetic_order_without_4f_moments": "none"}, "notes_on_the_results": {"notes": ["Relaxing moves O atoms by up to 2.4 Å, so the values are of a face that has rearranged, and may no longer end as it was cut.", "The remaining notes are on the crystal's structure and ground state.", "Learned potentials relaxed some other structures of this formula and put them higher, and DFT didn't calculate them, so one may still be lower."]}, "run_times": {"this_property": ["The learned potential PET-OMat, first guess at the structure, which DFT may not use (32 atoms): 10 s on 4 vCPUs (AMD EPYC).", "The learned potential PET-OMat, screening and relaxations of candidate slabs, 4 runs: from 4.5 min (at most 128 atoms, 1 face) to 13 min (at most 128 atoms, 11 faces) on 16 vCPUs, summing to 30 min.", "Our DFT code, r²SCAN relaxation in a fixed cell, 6 runs (cell with vacuum): from 17 s (64 atoms, 6 k-points, 7 steps) to 2.2 min (96 atoms, 4 k-points, 11 steps) on 16 vCPUs, summing to 5.8 min.", "Our DFT code, r²SCAN single point, 9 runs (cell with vacuum): from 9 s (64 atoms, 6 k-points) to 1.9 min (160 atoms, 6 k-points) on 16 vCPUs, summing to 7.0 min.", "Our DFT code, r²SCAN single point, 3 runs (32 atoms): from 21 s to 38 s (both of those: 36 k-points) on 4 vCPUs (Intel Xeon), summing to 89 s.", "Our DFT code, r²SCAN single point with band energies, 3 runs (cell with vacuum): from 74 s (96 atoms, 12 k-points, bands at 18 k-points) to 6.2 min (160 atoms, 6 k-points, bands at 14 k-points) on 16 vCPUs (Intel Xeon), summing to 12 min.", "Our DFT code, r²SCAN single point with band energies, 2 runs (32 atoms, bands at 1 k-point): 14 s (16 k-points) and 26 s (36 k-points) on 4 vCPUs (Intel Xeon).", "Our DFT code, HSE06 single point with band energies (32 atoms, 16 k-points, bands at 2 k-points): 54 s on 16 vCPUs (AMD EPYC).", "Our DFT code, HSE06 single point, 2 runs (cell with vacuum): 13 min (64 atoms, 6 k-points) and 50 min (96 atoms, 3 k-points) on 16 vCPUs (AMD EPYC).", "Our DFT code, HSE06 single point (96 atoms, 4 k-points, cell with vacuum): 4.6 h on 32 vCPUs (Intel Xeon).", "Together these used 179 vCPU-hours.", "These runs were for 3 cuts of its faces together."]}}